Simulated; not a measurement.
{"formula": "Ag2Br2F", "space_group": "Pnma", "property": "orbital make-up of the electronic states", "method": {"name": "r²SCAN, with Löwdin's projections of the states", "program": "our DFT code", "known_error": "In our tests on 61 crystals, our DFT code and VASP agreed within 0.05 eV on a centre and 1 point on a share nine times in ten, but another choice of orbitals often changes a share by 10 to 60% of itself, and typically moves a centre by 0.1 eV, or by 0.3 for an early metal's d and 0.7 for a metal's p."}, "notes": ["Our DFT code projects the states on free atoms' orbitals, made orthogonal by Löwdin's method, and our own script averages over energy, so counts and shares are approximate.", "A shell's centre is the mean energy of the middle 80% of its filled states, over all its element's atoms, and its marks are the means around their 10% and 90% points. Its count includes its share of the bonds, so a formally empty shell has one too.", "What a shell has below the lowest energy that is counted, as in the 2s bands of N, O and F, is left out, so its count can be short.", "Energies are from the Fermi level, and states are counted down to −12 eV. A shell may have gaps between its marks, so its centre is a mean and needn't be a level. Weight in a distant band can pull a mark far out, and the centre too.", "Densities of states are of both spins, and are converged to about 5%, except beside narrow peaks and in dips. Those at the Fermi level are averaged over about 0.1 eV, so beside a steep edge they take in its tail.", "The rest of the states lies in shells that aren't named, such as most elements' outer s, or in no orbital, as between the atoms. Most metals' empty p shells aren't projected on, so their neighbours' counts and shares take in part of that weight.", "These states are calculated without spin–orbit coupling, which would split Br 4p."], "caution": "The crystal's structure or ground state is in some doubt; see the notes after the results.", "values": {"filled_shells": {"Ag 4d": {"electrons_per_atom": 9.7, "centre_eV": -2.65, "lower_mark_eV": -4.4, "upper_mark_eV": -1.0}, "Br 4p": {"electrons_per_atom": 5.4, "centre_eV": -2.52, "lower_mark_eV": -4.5, "upper_mark_eV": -0.5}, "F 2p": {"electrons_per_atom": 5.7, "centre_eV": -3.41, "lower_mark_eV": -5.1, "upper_mark_eV": -1.2}}, "states_at_the_fermi_level_per_eV_per_atom": 0.67, "mean_states_per_eV_per_atom_in_ranges_from_the_fermi_level": {"−1.5 to 0 eV": 1.0, "−0.3 to 0 eV": 1.0, "0 to 0.3 eV": 0.35, "0 to 1.5 eV": 0.14}, "shares_at_the_fermi_level_percent": {"Br 4p": 46, "Ag 4d": 41, "F 2p": 11, "the rest": 2}, "states_at_the_fermi_level_per_eV_per_atom_of_its_element": {"Ag 4d": 0.68, "Br 4p": 0.77, "F 2p": 0.36}}, "structure": {"cell": {"a": 7.202, "b": 5.991, "c": 10.367}, "sites": [["Ag", "4c", 0.0434, 0.25, 0.2296], ["Ag", "4c", 0.1434, 0.25, 0.5755], ["Br", "4c", 0.321, 0.25, 0.0574], ["Br", "4c", 0.459, 0.25, 0.7073], ["F", "4c", 0.2771, 0.25, 0.3884]], "relaxed_in": "r²SCAN", "starting_structure": "a calculated one from the Alexandria database"}, "ground_state": {"method": "r²SCAN", "program": "our DFT code", "energy_above_hull_meV_per_atom": 22, "magnetic_order": "none"}, "notes_on_the_results": {"notes": ["Within 1.5 eV of the Fermi level the density of states, per eV and atom and averaged over about 0.1 eV, is highest (1.61) at the lower end of that range. Within 1.5 eV of the Fermi level it is lowest (0.000) at the upper end of that range.", "The remaining notes are on the crystal's structure and ground state.", "By the formula's charges, there are holes on its Ag or its anions, which r²SCAN may spread too far. So the real crystal may have moments or a gap, as most other salts with such holes do in our calculations."]}, "run_times": {"this_property": ["Our DFT code, r²SCAN single point with density of states (20 atoms, 120 k-points, 693-point k-mesh for the density of states): 83 s on 16 vCPUs (Intel Xeon)."]}}